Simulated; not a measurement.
{"formula": "CrTiSbO6", "space_group": "P4_2nm", "property": "dielectric response", "method": {"name": "r²SCAN+U (U = 1 eV on Cr and 1.4 eV on Ti) finite displacements for the vibrations and the Born charges, by forces and Berry phases, and HSE06 perturbation theory for the electronic permittivity, at 0 K, in its magnetic order", "program": "dft", "known_error": "In our tests of this method on magnetic insulators in which HSE06 gave a value, most of them with a U, the electronic permittivity was typically 5% from the measured one (12 crystals, whose mean errors reached 10%), and the static one typically 7% (15, many measured at room temperature, whose mean errors reached 21%)."}, "notes": ["Perturbation theory here doesn't take r²SCAN with spin, so the electronic permittivity is HSE06's, on the same structure.", "The indices and the reflectance, at normal incidence, hold well below the gap and above the vibrations, and the polarisability is by Clausius and Mossotti's relation. A single permittivity is a mean over directions, and the single index and the reflectance follow from the mean electronic permittivity. The principal indices are listed lowest first, and the birefringence is their spread.", "Tensors have x along a and y in the plane of a and b, and a Born tensor is that of the atom at its site's listed position, with a row for each direction of the field. An element's sites are numbered in the structure's order.", "The listed frequencies are harmonic, at Γ and transverse, with each degenerate set given once. Stability away from Γ wasn't calculated.", "The static permittivity is for a cell that keeps its shape, so it leaves out any part from a piezoelectric strain.", "The values leave out spin–orbit coupling.", "The remaining notes are on the crystal's structure and ground state.", "In our tests on oxides, the gap in r²SCAN with a U missed measured ones by 0.5 eV on average, and was about as often too wide as too narrow.", "r²SCAN+U can choose the wrong magnetic order, or give one to a crystal that really has none."], "structure": {"cell": {"a": 4.607, "c": 9.083}, "sites": [["Cr", "2a", 0, 0, 0], ["Ti", "2a", 0, 0, 0.3299], ["Sb", "2a", 0, 0, 0.6663], ["O", "4c", 0.1941, 0.1941, 0.4986], ["O", "4c", 0.1945, 0.1945, 0.1693], ["O", "4c", 0.1961, 0.1961, 0.8324]], "relaxed_in": "r²SCAN+U (U = 1 eV on Cr and 1.4 eV on Ti)", "starting_structure": "a calculated one from the Materials Project"}, "values": {"static_permittivity": 18.3, "electronic_permittivity": 4.89, "ionic_permittivity": 13.4, "refractive_index": 2.21, "principal_refractive_indices": [2.158, 2.158, 2.317], "birefringence": 0.159, "reflectance_below_the_gap": 0.142, "electronic_polarisability_Å3_per_formula_unit": 13.0, "static_permittivity_tensor": [[18.7, 0, 0], [0, 18.7, 0], [0, 0, 17.5]], "electronic_permittivity_tensor": [[4.66, 0, 0], [0, 4.66, 0], [0, 0, 5.37]], "born_charges_e": [{"site": "Cr", "mean": 3.38, "tensor": [[3.2, -0.65, 0], [-0.65, 3.2, 0], [0, 0, 3.74]]}, {"site": "Ti", "mean": 5.95, "tensor": [[5.62, -0.69, 0], [-0.69, 5.62, 0], [0, 0, 6.62]]}, {"site": "Sb", "mean": 5.37, "tensor": [[5.25, -0.76, 0], [-0.76, 5.25, 0], [0, 0, 5.59]]}, {"site": "O1", "mean": -2.43, "tensor": [[-2.24, -0.97, -0.37], [-0.97, -2.24, -0.37], [-0.28, -0.28, -2.82]]}, {"site": "O2", "mean": -2.51, "tensor": [[-2.29, -1.05, 0.32], [-1.05, -2.29, 0.32], [0.29, 0.29, -2.94]]}, {"site": "O3", "mean": -2.41, "tensor": [[-2.52, -1.3, 0], [-1.3, -2.52, 0], [0.15, 0.15, -2.21]]}], "infrared_active_frequencies_cm-1": [114, 189, 259, 275, 295, 310, 333, 348, 364, 368, 443, 444, 480, 519, 548, 552, 576, 585, 629, 643, 718, 765], "permittivity_that_each_adds": [0.1, 0.16, 1.62, 2.82, 0.86, 0.53, 0.45, 0.01, 0.82, 1.56, 0.09, 2.46, 0.18, 0.67, 0.02, 0.0, 0.27, 0.03, 0.76, 0.0, 0.0, 0.01], "other_optical_frequencies_cm-1": [138, 190, 231, 258, 299, 342, 355, 387, 417, 517, 616, 639, 699, 726, 798], "highest_polar_longitudinal_frequency_cm-1": 812}, "ground_state": {"method": "r²SCAN+U", "program": "dft", "energy_above_hull_meV_per_atom": 2, "magnetic_order": "antiferromagnetic"}, "notes_on_the_results": {"notes": ["Of the 13.4 that the ions add to the mean permittivity, 2.82 comes from the vibration at 275 cm⁻¹ (kinetic energy 59% Ti and 35% O), 2.46 from that at 444 cm⁻¹ (58% O and 37% Cr) and 1.62 from that at 259 cm⁻¹ (49% O, 37% Sb and 13% Cr). The lowest vibration that adds 0.1 or more is at 189 cm⁻¹ (51% Cr, 25% Ti and 15% O), and adds 0.16. The polar vibrations' mean frequency, weighted by what each adds and taken over inverse squares, is 330 cm⁻¹. That leaves out those under 189 cm⁻¹, which together add only 0.10.", "The lowest optical vibration's kinetic energy is 64% Sb and 28% Ti, and the highest one's 97% O.", "For comparison, the crystal was relaxed again and calculated wholly in PBEsol, with a U of 2.8 eV on Cr. Its volume there is 0.1% smaller. Its gap on the k-mesh is then 1.66 eV. That gives a mean electronic permittivity of 6.08 and a static one of 20.9, with the lowest vibration at 102 cm⁻¹. That relaxation, and any run in PBEsol with phonons or Berry phases, count in this record's times, but not in its values."]}, "run_times": {"this_property": ["r²SCAN+U finite-difference Γ-point phonons with their ground state (36 atoms, 36 k-points, spin-polarised): 12 min on 16 vCPUs (AMD EPYC).", "r²SCAN+U single point with Berry-phase polarisation, 22 runs (36 atoms, 5×5×5 k-mesh, spin-polarised): 32 s to 3.4 min each on 16 vCPUs (AMD EPYC), summing to 32 min.", "HSE06 single point (36 atoms, 16 k-points, spin-polarised): 80 s on 16 vCPUs (AMD EPYC).", "HSE06 DFPT permittivity and Born charges with their ground state (36 atoms, 16 k-points, further k-points of its own for the field's response, spin-polarised): 5.7 min on 32 vCPUs (AMD EPYC).", "PBEsol+U single point (36 atoms, 32 k-points, spin-polarised): 33 s on 4 vCPUs (AMD EPYC).", "PBEsol+U single point (36 atoms, 100 k-points, spin-polarised): 17 s on 16 vCPUs (AMD EPYC).", "PBEsol+U relaxation (36 atoms, 32 k-points, spin-polarised, 6 steps): 18 s on 16 vCPUs (AMD EPYC).", "PBEsol+U single point with band energies, 2 runs (36 atoms, 100 k-points, spin-polarised): 29 s (bands at 10 k-points) and 42 s (bands at 40 k-points) on 16 vCPUs (AMD EPYC).", "PBEsol+U DFPT Γ-point phonons, permittivity and Born charges with their ground state (36 atoms, 36 k-points, further k-points of its own for the field's response, spin-polarised): 4.3 min on 16 vCPUs (AMD EPYC).", "Together these used 17 vCPU-hours."]}}